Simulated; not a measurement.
{"step": "Ni(PF3)4* → Ni(PF3)3* + PF3*", "face": "Ni₂Al₃(10-11)", "about": "Part of a network of reactions for the thermal atomic layer deposition of Ni2Al3 on itself. The slab was cut from the crystal at rev-vdW-DF2's lattice (a = 4.023, c = 4.895 Å), and is 8.5 Å thick, with its lowest 56% of atoms held and Al outermost. In rev-vdW-DF2 it had the lowest surface energy of 27 endings of 9 low-index faces that aren't polar, each in its smallest cell, at chemical potentials midway between those of the film's equilibria with its two neighbouring solids. In rev-vdW-DF2's tests of this slab with Cl, CO and an adatom, a finer k-mesh than the energies' moved an energy of adsorption by up to 0.01 eV (0.9%), a wider cell (where the site was the same) by 0.01 eV (0.9%), and more held layers by 0.04 eV (2.9%), where the percentages are of those energies' mean size.", "method": "Plane-wave PAW DFT in our DFT code. rev-vdW-DF2 made the structures and vibrations, from starts that learned potentials proposed, and r²SCAN+rVV10, optB88-vdW and RPBE are single points on those structures. optB88-vdW is close kin to rev-vdW-DF2, so their agreement shows little, and RPBE has no dispersion, so it binds large fragments too weakly. A star marks what is adsorbed. Each fragment is alone in its cell on a clean face, where a film that grows is crowded and rough. Energies are electronic, with no zero-point energy unless they say so. The slab is Al96Ni48, with its lowest 80 atoms held, in a cell of 1.93 nm² by 30 Å, with a dipole correction. Its k-mesh is 2×2 shifted for structures and 3×3 for energies, which are extrapolated from a Gaussian smearing of 0.2 eV. Each energy had a search for lower electronic states. rev-vdW-DF2's also tested for a magnet, and the other methods have spin only where it found one. Wavenumbers are with the slab held still, so by the reduced mass the stretch of a bond to one of its atoms is too low, by up to about half where that atom is much the lighter. Reactants and products are each at their lowest found, and apart, from runs that aren't among those timed here. For a metal complex that any cycle doses, a whole silane, H2, O2, O3 and N2O, that is only among the forms in which it lands from the gas. Free molecules and solids were relaxed in rev-vdW-DF2 too, in cells and meshes of their own, and each method has one cutoff for them and the slab. Atoms count as bonded within 1.22 times the sum of their covalent radii plus 0.1 Å, and hollows of different stacking aren't told apart.", "search": "The learned potential PET-MAD began 36 scans and 80 guesses with the bonds half made, and refined the lowest. Another learned potential climbed from 32 copies of the lowest tops. DFT tried 4 of the lowest paths, and a lower one may exist. Moves between sites and conformers are taken to be faster than the step. One calculator jumped between all these structures, which is the likely cause of any warning on its trajectory's energy.", "known_errors": ["Against 15 barriers of small molecules on Ru, Rh, Ir and NiAl, derived from measurements (three are those of functionals that match molecular beams, one of them RPBE), the mean absolute error was 0.41 eV (46% of the mean size) in rev-vdW-DF2, 0.50 (55%) in r²SCAN+rVV10, 0.35 (39%) in optB88-vdW and 0.16 (18%) in RPBE. On average rev-vdW-DF2 put the 7 from the gas 0.56 eV (77%) too low, the 5 splittings on the surface 0.29 eV (31%) too low and the 3 recombinations 0.28 eV (22%) too high. In rev-vdW-DF2, 29 differences between them of over 0.2 eV (0.87 on average) were 58% off, and 86% had the right sign. So rev-vdW-DF2 missed our pass mark (0.2 eV and 25%, with differences under 50% off and 85% right in sign). RPBE met it. Trends between faces are barely tested. No measured case had a halogen, a precursor or a large ligand, or was on Mo or a silicide.", "In all 26 whole reactions that were checked against tabulated enthalpies (of metal halides, carbonyls and RuO₄), all four methods put the way from the gaseous precursor to the film too far uphill, by a mean 1.6 to 1.9 eV a molecule (47% to 57% of the mean size). Their spread doesn't show this error, and how it's shared among the steps is unknown.", "A random 162 steps were searched again on PET-MAD alone, about three times as hard and from another seed. In rev-vdW-DF2 its top was over 0.1 eV lower (about 14% of a typical barrier) in 24, and that much higher in 11. Only 10 of the lower ones were converged saddles that lead to the products, and those were at most 0.5 eV lower.", "As a test of the program alone, VASP made r²SCAN+rVV10 single points on the same structures for 1099 steps of smaller fragments without spin. Its barriers differed from our DFT code's by a mean 0.004 eV (0.6% of their mean size), and by at most 0.03."], "outcome": "On the lowest proposed path DFT couldn't converge this step's saddle, so the barrier is only an estimate, which may be too high or too low. The top is no stationary point: DFT relaxed it with its reacting coordinates held where PET-MAD's path was highest, and with springs on any other bond within the adsorbate that was about to part. Its distances from the slab were held too, as a first relaxation slid away from that point or was otherwise unsound. ", "reaction_energy_eV": {"rev-vdW-DF2": -2.36, "r²SCAN+rVV10": -2.32, "optB88-vdW": -2.4, "RPBE": -1.64, "range": "0.76 eV, 35% of their mean size (0.08 eV without RPBE)", "signs": "agree"}, "in_rev-vdW-DF2": {"apart": {"Ni(PF3)4*": "no bond to the slab", "Ni(PF3)3*": "Ni to 2 Al; F to 1 Al", "PF3*": "F to 1 Al (×2); P to 3 Al"}, "at_the_top": {"bonds_to_the_slab_Å": {"F6–Al(s)": [2.26], "F12–Al(s)": [2.13], "F13–Al(s)": [2.4], "F17–Al(s)": [1.98]}, "own_bonds_Å": {"Ni1–P3": 2.1, "F2–P3": 1.59, "P3–F4": 1.58, "P3–F5": 1.59, "F6–P7": 1.69, "P7–F8": 1.63, "P7–F9": 1.59, "Ni1–P11": 2.02, "F10–P11": 1.58, "P11–F12": 1.69, "P11–F13": 1.66, "Ni1–P15": 2.02, "F14–P15": 1.59, "P15–F16": 1.59, "P15–F17": 1.79}, "bader_charge_e": -1.42, "bader_charges_e": {"Ni1": -0.08, "F2": -0.8, "P3": 2.33, "F4": -0.79, "F5": -0.79, "F6": -0.86, "P7": 2.13, "F8": -0.82, "F9": -0.79, "F10": -0.79, "P11": 2.03, "F12": -0.88, "F13": -0.85, "F14": -0.79, "P15": 2.01, "F16": -0.81, "F17": -0.87}, "work_function_eV": {"clean": 3.88, "with_it": 4.39}, "largest_move_of_a_slab_atom_Å": 0.16, "wavenumbers_cm-1": "14i 12i 19 27 31 36 45 55 58 62 73 75 83 86 95 99 107 112 154 173 181 198 207 214 252 276 281 306 318 320 328 333 338 346 361 371 434 470 483 496 536 580 584 660 764 769 788 799 805 825 848", "structure_Å": "Ni1 0.00 0.00 3.53; F2 1.54 1.55 5.92; P3 0.32 0.62 5.51; F4 -0.83 1.34 6.32; F5 0.61 -0.53 6.55; F6 -0.82 3.38 2.19; P7 0.56 3.05 3.11; F8 1.19 4.54 2.91; F9 -0.17 3.44 4.47; F10 1.75 -2.57 4.13; P11 1.25 -1.51 3.06; F12 0.66 -2.72 2.03; F13 2.72 -1.50 2.28; F14 -3.05 -0.13 4.38; P15 -1.94 -0.52 3.31; F16 -2.41 -2.02 3.05; F17 -3.05 0.03 2.02; Al(s) -0.45 3.04 -0.02; Al(s) 0.24 -2.30 -0.01; Al(s) 3.35 -1.91 0.01; Al(s) -2.77 -0.24 0.08"}}, "notes": ["Ni(PF3)4* is taken as it lands from the gas, with no full bond from its Ni to the slab. A form with one may be much lower, and may be the one in which it lands on another face.", "Whatever has over nine atoms other than H is in a wider cell than the rest. Each energy is taken against its own cell's clean slab.", "In RPBE the reactant lies above the free molecule at this structure, so that method's rates here mean little."], "run_times": ["a search for a fragment's poses with the learned potential PET-MAD (161 atoms): 2,134 s on 16 vCPUs (Intel Xeon).", "a search for a step's saddles with the learned potential PET-MAD (161 atoms): 6,759 s on 16 vCPUs (AMD EPYC).", "rev-vdW-DF2 search for a saddle and its ends in our DFT code, with the learned potential PET-MAD choosing the steps, 2 runs (161 atoms): 1,614 to 37,592 s each on 16 vCPUs (Intel Xeon).", "rev-vdW-DF2 relaxation of a slab in our DFT code (144 atoms): 128 s on 16 vCPUs (Intel Xeon).", "a run of our DFT code that needed more memory, 2 runs (144 to 161 atoms): 258 to 572 s each on 16 vCPUs (AMD EPYC, Intel Xeon).", "rev-vdW-DF2 single point on a slab in our DFT code, with a search for lower electronic states, 2 runs (144 to 161 atoms): 515 to 553 s each on 32 vCPUs (AMD EPYC, Intel Xeon).", "r²SCAN+rVV10 single point on a slab in our DFT code, with a search for lower electronic states, 2 runs (144 to 161 atoms): 364 to 639 s each on 16 vCPUs (Intel Xeon).", "optB88-vdW single point on a slab in our DFT code, with a search for lower electronic states, 2 runs (144 to 161 atoms): 301 to 375 s each on 16 vCPUs (Intel Xeon).", "RPBE single point on a slab in our DFT code, with a search for lower electronic states, 2 runs (144 to 161 atoms): 268 to 396 s each on 16 vCPUs (Intel Xeon).", "rev-vdW-DF2 single point on a slab in our DFT code, with a search for lower electronic states (144 atoms): 91 s on 16 vCPUs (Intel Xeon).", "searches for saddles and their ends with a learned potential, and not DFT (161 atoms): 42 s on one shared H100.", "rev-vdW-DF2 relaxation of a held top in our DFT code, with the learned potential PET-MAD choosing the steps (161 atoms): 193 s on 16 vCPUs (AMD EPYC).", "rev-vdW-DF2 force constants of an adsorbate by finite differences in our DFT code, 3 runs (161 atoms): 1,325 to 4,117 s each on 16 vCPUs (AMD EPYC, Intel Xeon)."]}